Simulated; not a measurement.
{"series": "The size of Zr on a site of Ti in metals", "what_changes": "the host", "about": "These values are gathered from the members' own records, and the series may have further members that aren't given here. A pair of members is compared in the methods that have both. The methods disagree on it if two put it in opposite orders, each by more than any stated margin, and it's otherwise too close to tell if one is within that margin. Signs are counted likewise. A percentage is null where the mean size is within the margin. Agreement between methods doesn't show that they're right.", "quantities": [{"quantity": "the relaxation volume, in Å³", "methods_and_checks": ["Plane-wave PAW DFT, from supercells' stresses, with each method on its own lattice. On about 4×4×4 k-points the main method (PBEsol, or RPBE in Fe, Co and Ni) missed 63 measured volumes of solutes and vacancies in elemental metals by just over 25% of their mean size on average, with every clear sign right, which narrowly fails a mark that was set beforehand. It was worst in iron and for both vacancies that were checked, whose contractions came out about twice the measured ones. No compound was checked. The series' departures from straight lines depend on the k-mesh, and are unsure."], "members": [{"member": "C54 TiSi2", "PBEsol": 7.7, "r²SCAN": 8.4, "RPBE": 8.0}, {"member": "rock-salt TiC", "PBEsol": 6.1, "r²SCAN": 6.4, "RPBE": 6.3}, {"member": "rock-salt TiN", "PBEsol": 5.6, "r²SCAN": 5.8, "RPBE": 5.9}], "agreement": {"margin": 0.7, "all methods": {"on_each_member's_sign": {"agree": 3, "disagree": 0}, "on_each_pair's_order": {"agree": 2, "disagree": 0, "too_close_to_tell": 1}}, "r²SCAN against PBEsol": {"on_each_member's_sign": {"agree": 3, "disagree": 0}, "on_each_pair's_order": {"agree": 2, "disagree": 0, "too_close_to_tell": 1}, "mean_difference": 0.4, "mean_absolute_difference_as_percent_of_the_mean_size": 6.2, "mean_absolute_difference_in_changes_between_members_as_percent_of_their_mean_size": 23.8}, "RPBE against PBEsol": {"on_each_member's_sign": {"agree": 3, "disagree": 0}, "on_each_pair's_order": {"agree": 2, "disagree": 0, "too_close_to_tell": 1}, "mean_difference": 0.267, "mean_absolute_difference_as_percent_of_the_mean_size": 4.1, "mean_absolute_difference_in_changes_between_members_as_percent_of_their_mean_size": 4.8}}}]}